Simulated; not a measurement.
{"formula": "CaMgSi2O6", "space_group": "C2/c", "property": "point defect", "of": {"defect": "Mg vacancy"}, "method": {"name": "HSE06 supercell at one k-point, with the atoms held where r²SCAN left them after a search in PBEsol, and corrected for its size", "program": "VASP 6.6.1, with our DFT code for the band gap and the permittivities, and pydefect 0.10.1 for the correction", "known_error": "This sort of defect wasn't checked systematically, but donors' levels deeper than 0.1 eV were 0.3 eV from measured ones on average, and anion vacancies' 0.5 eV; it binds localised holes less deeply than our study in r²SCAN, by up to 2 eV in the widest gaps."}, "notes": ["Charges from +4 to −2 were calculated, in a supercell of 60 atoms whose images lie 9.6 Å apart. There, at one mean-value k-point, away from Γ, VASP relaxed 50 defect structures with PBEsol, and then, with r²SCAN, the best at each charge that the defect held. A relaxation stops, often at its first step in the second functional, once it is predicted to gain under 4 meV more in the first or 8 meV in the second, and that gain is counted. One that runs out of steps may have up to 50 meV left. The size correction (after Kumagai and Oba) uses a static permittivity of 6.0 to 7.0 by axis.", "Only the nearest neighbours are listed, so longer bonds may be left out.", "The remaining notes are on the crystal's structure and ground state.", "The gap in r²SCAN is typically 20 to 30% too narrow, by our tests."], "caution": "Some of these results are doubtful; see the notes after them.", "values": {"host_band_gap_eV": 6.5, "stable_charges": null, "transition_levels": [{"charges": "+4/+1", "above_valence_band_eV": null, "below_conduction_band_eV": null}, {"charges": "+1/-1", "above_valence_band_eV": null, "below_conduction_band_eV": null}, {"charges": "-1/-2", "above_valence_band_eV": 2.09, "below_conduction_band_eV": 4.41}]}, "structure": {"cell": {"a": 10.012, "b": 9.699, "c": 5.505, "beta": 110.84}, "sites": [["Ca", "4e", 0, 0.107, 0.25], ["Mg", "4e", 0, 0.7601, 0.25], ["Si", "8f", 0.1996, 0.417, 0.1987], ["O", "8f", 0.1143, 0.2751, 0.1114], ["O", "8f", 0.1272, 0.096, 0.6861], ["O", "8f", 0.1547, 0.4882, 0.4315]], "relaxed_in": "r²SCAN", "starting_structure": "a calculated one from the Materials Project"}, "ground_state": {"method": "r²SCAN", "program": "our DFT code", "energy_above_hull_meV_per_atom": 80, "magnetic_order": "none"}, "notes_on_the_results": {"notes": ["VASP then ran HSE06 on five of the defect's structures and on the perfect cell, with the atoms held. Those are the states that were stable in r²SCAN or might become so, and the hybrid hasn't tested any other charge. The valence-band top is the perfect cell's highest level, moved by r²SCAN's step from its k-point to the true top, and the gap of 6.5 eV is HSE06's by our DFT code.", "As the Fermi level rises through the gap, the defect's charge seems to go from +4 to +1, then −1, then −2. (+4/+1) isn't settled: at a charge of +2, a further electron may well be held like the one before it, but this method can't show by how much. The charge of +1 may not be stable at all, since the state at a charge of +2 may lie lower. (+1/−1) isn't settled: at a charge of 0, a further hole may well be held like the one before it, but this method can't show by how much. Whatever that state's energy, the charges +1 and −1 cross 1.39 eV above the valence-band top and 5.11 eV below the conduction-band bottom, so the acceptor level is at least that deep. The charge of +1 may not be stable at all, since the state at a charge of 0 may lie lower. (−1/−2) lies 2.09 eV above the valence-band top and 4.41 eV below the conduction-band bottom.", "Counting from the valence-band top, the study from r²SCAN's energies, in the same gap, has (+4/+1) unsettled at 0.29 eV; (+1/−1) unsettled at 0.83 eV; (−1/−2) at 3.09 eV. That study's energy at a charge of −1 isn't plain r²SCAN's, whose self-interaction tends to spread a carrier. The trapped hole's energy is taken from its orbital, as calculated in the same structure without that carrier. Not all of that study's levels are settled.", "At a charge of −2, its 4 nearest O (at first 1.94 to 2.00 Å away) move about 0.3 Å outwards. At a charge of −1, with one unpaired electron and 82% of the atoms' spin on one O, its 4 nearest O (at first 1.94 to 2.00 Å away) move by 0.2 to 0.4 Å outwards. At a charge of +1, with one unpaired electron and 71% of the atoms' spin on one O, one O atom nearby moves 2.2 Å, into the empty site, and then has 1 O at 1.38 Å. At a charge of +4, one O atom nearby moves 1.7 Å, into the empty site, and then has 2 O at 1.42 to 1.61 Å, while one other O atom moves 1.7 Å towards the site, and 4 atoms have between them formed 2 O–O bonds of 1.42 Å.", "At a charge of +1, HSE06 leaves a force of 1.2 eV/Å, net of any in the perfect cell, on an atom, so that state might gain up to some tenths of an eV by relaxing. With self-interaction taken out, the study in r²SCAN traps a hole 3.09 eV from the valence-band top, at a charge of −1. Methods can differ by half an eV or more on such a carrier, even on one structure.", "At a charge of +4, +2 and 0 at least one starting structure didn't settle, or rearranged the whole cell, and is left out. At a charge of 0 or above, the vacancy's holes can bond the anions around it in many ways. So further starting structures brought those anions together, or moved one towards the empty site. The most promising new structures, if any, were also relaxed in r²SCAN, and count where it finds them clearly lower. A still lower one isn't ruled out.", "These further numbers aren't settled. By HSE06's own states, at +4, +3, +1, −1 and −2, (+4/+1) lies 0.34 eV above the valence-band top.", "HSE06 often makes so wide a gap too narrow, by a few tenths of an eV or, in the widest, by over 2 eV, so levels may lie further from one edge or both than is given, and one just inside the true gap may be missed.", "The remaining notes are on the crystal's structure and ground state.", "The crystal lies 80 meV per atom above another structure of this formula, a measured one (COD 1000007) in space group C2/c too but with its atoms arranged differently."]}, "run_times": {"this_property": ["Our DFT code, r²SCAN single point (20 atoms, 36 k-points): 12 s on 4 vCPUs (AMD EPYC).", "Our DFT code, HSE06 single point with band energies (20 atoms, 24 k-points, bands at 1 k-point): 49 s on 16 vCPUs (AMD EPYC).", "Our DFT code, r²SCAN single point with band energies (20 atoms, 75 k-points, bands at 4 k-points): 17 s on 4 vCPUs (AMD EPYC).", "Our DFT code, r²SCAN DFPT Γ-point phonons, permittivity and Born charges with their ground state (20 atoms, 36 k-points, further k-points of its own for the field's response): 26 s on 16 vCPUs (AMD EPYC).", "pydefect, finite-size charge corrections, 63 runs: 2 to 4 s each on 4 vCPUs (AMD EPYC), summing to 2.4 min.", "Its runs, timed or not, include those on the perfect crystal, and the semilocal search for the defect's structures."]}}